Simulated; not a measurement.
{"formula": "TiPdAu6", "space_group": "C2/m", "property": "magnetic moments under pressure", "method": {"name": "r²SCAN, from cells of slightly less and more volume with the shape and atoms relaxed, at 0 K", "program": "dft", "known_error": "In our tests of r²SCAN on three strongly magnetic metals, the net moment's fall with pressure was within 12% of the measured one in two of them, but three times too small in YFe₂, and in 29 crystals whose d ln m/d ln V was 1 or more, another meta-GGA found no magnetic order in half, and typically differed by a factor of two in the rest."}, "notes": ["The values leave out spin–orbit coupling."], "caution": "The crystal's structure or ground state is in some doubt; see the notes after the results.", "structure": {"cell": {"a": 8.983, "b": 4.091, "c": 8.305, "beta": 117.74}, "sites": [["Ti", "2a", 0, 0, 0], ["Pd", "2c", 0, 0, 0.5], ["Au", "4i", 0.2468, 0, 0.3715], ["Au", "4i", 0.2512, 0, 0.8778], ["Au", "4i", 0.4984, 0, 0.7526]], "relaxed_in": "r²SCAN", "starting_structure": "a calculated one from the Alexandria database"}, "values": {"log_moment_slope_with_log_volume": 7.79, "hydrostatic_bulk_modulus_GPa": 158}, "ground_state": {"method": "r²SCAN", "program": "dft", "energy_above_hull_meV_per_atom": 38, "magnetic_order": "ferromagnetic", "kind_of_order_is_decided_in_this_method": false}, "notes_on_the_results": {"notes": ["With 2% less and more volume (steps of 0.02 in ln V), and the shape and atoms relaxed, in the same magnetic order, the pressure changes by +3.35 and −2.98 GPa, which is a bulk modulus of 158 GPa. Each 1% of volume changes a by 0.26%, b by 0.38% and c by 0.41%, and the angles too.", "The integral of the spin density's size, which is 0.07 μB per atom, changes by −15.65% when squeezed and by +15.52% when stretched, so d ln m/d ln V is 7.79. The net moment changes by −0.077 and +0.076 μB per formula unit.", "The remaining notes are on the crystal's structure and ground state.", "The magnetic order is undecided, since the lowest states are too close to rank with confidence. DFT often gives a metal weak moments that the real one lacks, so this one's may not be real."]}, "run_times": {"this_property": ["r²SCAN relaxation in a fixed cell, 9 runs (8 atoms, 720 k-points, spin-polarised): from 47 s (2 steps) to 1.8 min (3 steps) on 16 vCPUs (Intel Xeon), summing to 13 min."]}}